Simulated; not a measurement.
{"formula": "La2PdPt3Si4", "space_group": "P-4m2", "property": "electric field gradients and quadrupole couplings", "method": {"name": "r²SCAN", "program": "our DFT code", "known_error": "These runs use's own PAW data, which differ from the ground state's."}, "notes": ["The gradients are for atoms at rest. Vzz is the tensor's principal value of largest size. A coupling is the size of eQVzz/h, for the isotope's tabulated quadrupole moment Q (Stone, IAEA, INDC(NDS)-0833, 2021). A site's number counts its element's sites in the structure's order.", "Spin–orbit coupling is left out, which can move the gradients at and beside Pt. In our tests it moved some heavy elements' by next to nothing, and Bi's in Bi₂Se₃ by over half."], "caution": "Some of these results are doubtful; see the notes after them.", "structure": {"cell": {"a": 4.307, "c": 9.862}, "sites": [["La", "2g", 0, 0.5, 0.2558], ["Pd", "1a", 0, 0, 0], ["Pt", "1b", 0.5, 0.5, 0], ["Pt", "2g", 0, 0.5, 0.6197], ["Si", "1c", 0.5, 0.5, 0.5], ["Si", "1d", 0, 0, 0.5], ["Si", "2g", 0, 0.5, 0.8713]], "relaxed_in": "r²SCAN", "starting_structure": "a calculated one from the Alexandria database"}, "values": {"sites": {"La": {"Vzz_1e21_V_per_m2": 4.18, "asymmetry": 0.39, "isotope": "139La", "quadrupole_coupling_size_MHz": 20.8, "highest_NQR_line_MHz": 4.39}, "Pd": {"Vzz_1e21_V_per_m2": 2.69, "asymmetry": 0.0, "isotope": "105Pd", "quadrupole_coupling_size_MHz": 42.9, "highest_NQR_line_MHz": 12.9}, "Pt1": {"Vzz_1e21_V_per_m2": -4.69, "asymmetry": 0.0, "Vzz_axis": "along c"}, "Pt2": {"Vzz_1e21_V_per_m2": 2.63, "asymmetry": 0.21, "Vzz_axis": "along c (towards a neighbouring Si)"}, "Si1": {"Vzz_1e21_V_per_m2": -3.05, "asymmetry": 0.0}, "Si2": {"Vzz_1e21_V_per_m2": -2.99, "asymmetry": 0.0}, "Si3": {"Vzz_1e21_V_per_m2": -0.33, "asymmetry": 0.67}}}, "ground_state": {"method": "r²SCAN", "program": "our DFT code", "energy_above_hull_meV_per_atom": 0, "magnetic_order": "none"}, "notes_on_the_results": {"notes": ["At Pt2, a coarser mesh of k-points changes the gradient by 10%.", "By Löwdin's projections in our DFT code, Pt1's d orbitals hold 8.96 electrons, and dxy + dx²−y² − (dxz + dyz)/2 − dz² is −0.04, with z along the axis of Vzz; Pt2's d orbitals hold 8.89 electrons, and dxy + dx²−y² − (dxz + dyz)/2 − dz² is −0.06, with z along the axis of Vzz. These counts move charge from anions to cations, so they compare only between sites with like neighbours, and to about 0.03 electron. A positive imbalance makes Vzz more positive, but uneven p orbitals, which aren't counted, often outweigh it.", "The gradient at Pd, Pt1 and Pt2 is what is left of large parts that cancel. In our repeats of gradients over 0.3 × 10²¹ V/m² that passed our other checks, our DFT code's and VASP's sizes differed by over a quarter at 3 of 36 sites of Pd.", "At La, Pd, Si1, Si2 and Si3, a coarser mesh of k-points may change the gradient by up to a quarter, or by 0.04 × 10²¹ V/m² where it is small.", "We haven't compared a gradient at Pt1 and Pt2 with measurement, so the known error doesn't cover it."]}, "run_times": {"this_property": ["Our DFT code, r²SCAN single point with electric field gradients (10 atoms, 2,250 k-points): 5.2 min on 4 vCPUs (Intel Xeon).", "Our DFT code, r²SCAN single point with electric field gradients on a coarser k-mesh as a check (10 atoms, 1,024 k-points): 28 s on 4 vCPUs (AMD EPYC).", "Our DFT code, r²SCAN single point (10 atoms, 486 k-points): 36 s on 4 vCPUs (AMD EPYC).", "Together these used 25 vCPU-minutes."]}}